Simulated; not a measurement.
{"formula": "CuP3O8", "space_group": "C2/m", "property": "phonon spectrum", "method": {"name": "harmonic phonons by finite displacements in r²SCAN", "program": "Our DFT code for the forces and phonopy 4.13 for the interpolation, with our own scripts for the force constants and sums", "known_error": "In our tests of r²SCAN, 11 of 136 crystals with a measured structure had an imaginary mode, and in 7 crystals whose lowest mode was at 20i to 73i cm⁻¹, VASP's lay within 9 cm⁻¹ of it."}, "notes": ["The force constants are from frozen waves at 6 distinct wavevectors, on a superlattice that is at least 9 Å across.", "The LO–TO splitting is from Born charges and ε∞ found by perturbation theory in our DFT code with r²SCAN.", "The optical frequencies at Γ are without the shift of the longitudinal modes.", "The zone's boundary is listed only where a wave doubles the cell.", "The dispersion's lines are in the reciprocal axes of the conventional cell, and run from Γ up to the wave that doubles the primitive cell. A point with * is interpolated, which is least sure for the lowest branches, and can make a real mode imaginary. At ζ = 0 the longitudinal modes have their shift for that direction. On a superlattice under 10 Å across, a low mode with * can be off by half or more, as one was in our test of HfVGe.", "A negative frequency is an imaginary one.", "Wavevectors q are in the reciprocal axes of the conventional cell.", "The remaining notes are on the crystal's structure and ground state.", "r²SCAN binds monovalent Cu in oxides too weakly against divalent Cu and the metal, by about 0.1 eV for each Cu atom in our test against measurement. So it makes Cu₂O unstable against CuO and Cu, though the real one is stable.", "r²SCAN puts Cu's and Ag's filled d levels too high, so such a compound's gap is typically 0.8 to 1.5 eV too narrow, and can close."], "caution": "Some of these results are doubtful; see the notes after them.", "values": {"has_imaginary_modes": true, "most_imaginary_frequency_cm-1": -99, "most_imaginary_at": "q = (1, 0, 0)", "highest_frequency_cm-1": 1333, "optical_frequencies_at_gamma_cm-1": [-60, 91, 97, 188, 204, 212, 219, 307, 312, 319, 363, 434, 456, 472, 510, 513, 520, 530, 548, 574, 585, 661, 662, 685, 741, 906, 951, 968, 1021, 1091, 1108, 1249, 1320], "highest_longitudinal_frequency_at_gamma_cm-1": 1333, "frequencies_at_zone_boundary_cm-1": {"q = (1, 0, 0)": [-99, 54, 77, 108, 152, 172, 181, 227, 242, 290, 359, 360, 387, 390, 415, 428, 434, 466, 476, 492, 542, 555, 565, 595, 664, 668, 668, 806, 911, 974, 1031, 1045, 1075, 1186, 1267, 1276], "q = (1, 0, 1/2)": [-92, 72, 79, 146, 156, 190, 209, 211, 219, 229, 359, 368, 386, 387, 415, 433, 458, 466, 473, 505, 521, 541, 565, 601, 664, 667, 669, 807, 911, 974, 1034, 1045, 1073, 1188, 1269, 1272], "q = (0, 0, 1/2)": [-57, 23, 32, 80, 85, 126, 172, 200, 212, 220, 304, 307, 311, 369, 434, 451, 496, 502, 513, 525, 530, 553, 559, 585, 662, 677, 690, 782, 906, 951, 969, 1021, 1109, 1122, 1319, 1327], "q = (1/2, 1/2, 1/2)": [-28, 75, 78, 144, 171, 186, 220, 244, 281, 308, 338, 350, 377, 384, 391, 431, 444, 468, 484, 505, 531, 560, 565, 583, 670, 682, 687, 762, 939, 1001, 1015, 1031, 1074, 1186, 1259, 1281], "q = (1/2, 1/2, 0)": [23, 76, 106, 147, 158, 209, 212, 244, 252, 311, 330, 357, 378, 380, 413, 436, 441, 447, 503, 509, 510, 564, 568, 586, 663, 678, 689, 764, 939, 1000, 1022, 1027, 1070, 1195, 1265, 1272]}, "dispersion_cm-1": {"(ζ, 0, 0)": {"ζ = 0": [-60, 0, 0, 0, 91, 97, 188, 204, 213, 219, 307, 312, 319, 364, 434, 466, 472, 513, 520, 530, 548, 574, 585, 613, 662, 674, 685, 754, 906, 951, 968, 1082, 1108, 1129, 1287, 1320], "ζ = 1/2*": [-90, 67, 75, 111, 113, 179, 188, 208, 215, 229, 315, 316, 360, 371, 425, 466, 472, 487, 493, 508, 537, 573, 585, 592, 626, 667, 709, 783, 908, 972, 997, 1065, 1080, 1166, 1282, 1295], "ζ = 1": [-99, 54, 77, 108, 152, 172, 181, 227, 242, 290, 359, 360, 387, 390, 415, 428, 434, 466, 476, 492, 542, 555, 565, 595, 664, 668, 668, 806, 911, 974, 1031, 1045, 1075, 1186, 1267, 1276]}, "(0, ζ, 0)": {"ζ = 0": [-60, 0, 0, 0, 91, 97, 188, 204, 212, 222, 307, 313, 319, 363, 456, 472, 503, 509, 520, 530, 548, 566, 574, 585, 661, 685, 700, 741, 906, 951, 1021, 1091, 1108, 1118, 1249, 1320], "ζ = 1/2*": [-37, 76, 83, 143, 168, 182, 229, 270, 304, 307, 316, 356, 362, 376, 379, 428, 444, 491, 493, 516, 541, 544, 559, 588, 662, 666, 687, 761, 966, 986, 1026, 1043, 1054, 1187, 1254, 1282], "ζ = 1": [-99, 54, 77, 108, 152, 172, 181, 227, 242, 290, 359, 360, 387, 390, 415, 428, 434, 466, 476, 492, 542, 555, 565, 595, 664, 668, 668, 806, 911, 974, 1031, 1045, 1075, 1186, 1267, 1276]}, "(0, 0, ζ)": {"ζ = 0": [-60, 0, 0, 0, 91, 103, 188, 204, 219, 219, 307, 312, 319, 366, 434, 458, 472, 510, 513, 520, 530, 548, 576, 585, 662, 678, 685, 782, 906, 951, 968, 1021, 1108, 1122, 1320, 1326], "ζ = 1/4*": [-59, 15, 21, 76, 86, 95, 193, 200, 214, 216, 307, 311, 312, 368, 434, 453, 484, 508, 513, 522, 530, 549, 569, 585, 662, 677, 688, 782, 906, 951, 969, 1021, 1109, 1122, 1320, 1326], "ζ = 1/2": [-57, 23, 32, 80, 85, 126, 172, 200, 212, 220, 304, 307, 311, 369, 434, 451, 496, 502, 513, 525, 530, 553, 559, 585, 662, 677, 690, 782, 906, 951, 969, 1021, 1109, 1122, 1319, 1327]}}, "density_of_states": {"bin_width_cm-1": 100, "percent_of_modes": [7, 8, 10, 12, 13, 15, 8, 4, 0, 6, 8, 3, 5, 1], "percent_imaginary": 1.5}, "mean_frequency_cm-1": null, "zero_point_energy_meV_per_atom": null, "vibrational_entropy_J_per_K_mol_atoms": null, "isochoric_heat_capacity_J_per_K_mol_atoms": null}, "structure": {"cell": {"a": 7.655, "b": 4.846, "c": 8.036, "beta": 100.86}, "sites": [["Cu", "2a", 0, 0, 0], ["P", "2c", 0, 0, 0.5], ["P", "4i", 0.3156, 0, 0.3164], ["O", "4i", 0.2056, 0, 0.4593], ["O", "4i", 0.2182, 0, 0.1395], ["O", "8j", 0.0597, 0.2438, 0.6523]], "relaxed_in": "r²SCAN", "starting_structure": "a calculated one from the Open Quantum Materials Database"}, "ground_state": {"method": "r²SCAN", "program": "our DFT code", "energy_above_hull_meV_per_atom": 77, "magnetic_order": "none"}, "notes_on_the_results": {"notes": ["There are imaginary modes at 5 of the 6 wavevectors that were calculated. The lowest calculated mode is 99i cm⁻¹ at the zone-boundary point q = (1, 0, 0). It has 98% of its kinetic energy on O. O moves furthest. So the crystal would distort at 0 K, unless zero-point motion prevents it. Heat can make such a structure stable, which harmonic phonons can't show.", "The sums over the modes don't count as values, since they need every mode to be real. With every imaginary mode, which is 1.5% of all, taken as a real one of the same size, the sums over the zone give a mean frequency of 544 cm⁻¹, a zero-point energy of 101.3 meV per atom, and at 298 K an entropy of 14.8 and a heat capacity of 15.0 J/(K·mol of atoms). The lowest gap in the spectrum runs from 807 to 906 cm⁻¹.", "The remaining notes are on the crystal's structure and ground state.", "The crystal's relaxation moved far from the starting structure."]}, "run_times": {"this_property": ["Our DFT code, r²SCAN single point, 27 runs (12 atoms, 128 k-points): 13 to 30 s each on 4 vCPUs (Intel Xeon), summing to 11 min.", "Our DFT code, r²SCAN single point, 74 runs (24 atoms, 64 k-points): 7 to 29 s each on 16 vCPUs, summing to 16 min.", "Our DFT code, r²SCAN DFPT permittivity and Born charges with their ground state (12 atoms, 108 k-points, further k-points of its own for the field's response): 20 s on 16 vCPUs (AMD EPYC).", "phonopy, phonon spectrum and thermal properties from given force constants (12 atoms): 4 s on 4 vCPUs (AMD EPYC).", "phonopy, phonon density of states from given force constants (12 atoms): 2 s on 4 vCPUs (AMD EPYC).", "phonopy, phonon dispersion from given force constants (12 atoms): 1 s on 4 vCPUs (AMD EPYC).", "Together these used 5.0 vCPU-hours."]}}